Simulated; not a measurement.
{"formula": "V6MnFe", "space_group": "Pm-3", "property": "magnetic ground state among collinear orders", "method": {"name": "r²SCAN", "program": "dft", "known_error": "On metals of V to Ni other than oxides and halides in our tests, it told rightly whether a magnet has a net moment or is an antiferromagnet in 82 of 96, made strong magnets' net moments 14% too large on average, and gave moments to 13 of 22 that have no magnetic order. Its competing phases and elements may have used any of our builds. Put on one zero, their energies agreed within 0.13 meV per atom in nine of ten, but about one magnetic run in fifty ended in another state."}, "notes": ["The moments are spins alone, and a site's is that within a sphere whose radius is about 0.4 of its atom's shortest bond.", "Moments that are too large can reverse the polarisation's sign, as they do in iron.", "r²SCAN puts the magnetic metals Cr, Fe and Co too low in energy beside many of their compounds, so one that has been made can seem unstable, most of all where that element is among its competing phases.", "In our tests r²SCAN made most magnetic metals' net moments too large, a few by over half. A weak moment can be several times too large, and even a large one may not be real."], "caution": "Some of these results are doubtful; see the notes after them.", "structure": {"cell": {"a": 4.684}, "sites": [["V", "6f", 0.2514, 0, 0.5], ["Mn", "1a", 0, 0, 0], ["Fe", "1b", 0.5, 0.5, 0.5]], "relaxed_in": "r²SCAN", "starting_structure": "a guess, made by putting other elements into another crystal's structure, and relaxing or resizing it with learned potentials"}, "values": {"magnetic_order": "ferrimagnetic", "kind_of_order_is_decided_in_this_method": true, "net_moment_μB_per_formula_unit": 1.67, "magnetisation_T": 0.19, "site_moments_μB": {"V": -0.34, "Mn": 2.51, "Fe": 1.93}, "spin_polarisation_at_fermi_level_percent": -17, "list_of_orders": [{"order": "parallel spins on Mn and Fe with V opposed", "energy_meV_per_magnetic_atom": 0}, {"order": "spins opposed in half of the Fe–Mn pairs at 4.06 Å", "energy_meV_per_magnetic_atom": 35}, {"order": "no moments", "energy_meV_per_magnetic_atom": 116}]}, "ground_state": {"method": "r²SCAN", "program": "dft", "energy_above_hull_meV_per_atom": 41}, "notes_on_the_results": {"notes": ["By their coarse meshes of k-points, the list's energies can be several meV off.", "The polarisation is averaged over about 0.1 eV, and is negative since it favours the minority spin.", "Another structure of this formula, one from OQMD in space group P4/mmm, lies 8 meV per atom below the crystal.", "This is the lowest state found from 15 collinear starts. The list's distances and energies, per Mn or Fe atom, are from rougher runs with fewer k-points, on the structure relaxed from parallel spins. With the two compared states relaxed and with the full k-points, the best other state whose large spins aren't parallel lies 25 meV per Mn or Fe atom higher."]}}